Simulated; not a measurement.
{"formula": "AgCoF3", "space_group": "C2/m", "property": "refractive index and optical absorption", "method": {"name": "r²SCAN+U by independent particles, moved to HSE06's gap, without excitons, local fields, phonons or spin–orbit coupling", "program": "dft", "known_error": "We have no test on magnets, and in our tests on 54 other crystals with direct gaps over 1.2 eV, it missed the refractive index measured below the gap by 3% on average."}, "notes": ["In a magnet one shift for all transitions is crude, and those within an ion's own shell, which colour many such crystals, are missing. Its magnetic order, with its orbitals, has less symmetry than the given structure, and so adds to any difference between polarisations. Domains, or warmth, would average that part out.", "The onsets share the error of HSE06's gap. In our tests on 44 magnetic insulators of 3d metals, HSE06 missed the measured gap, mostly an edge of absorption, by 0.7 eV on average, and was usually too wide.", "The remaining notes are on the crystal's structure and ground state.", "In our tests on five chlorides and bromides, the gap in r²SCAN with a U was up to 1.5 eV too narrow. We have tested no fluoride, whose gap may be several eV too narrow.", "r²SCAN+U can choose the wrong magnetic order, or give one to a crystal that really has none."], "caution": "The crystal's structure or ground state is in some doubt; see the notes after the results.", "structure": {"cell": {"a": 10.656, "b": 3.916, "c": 6.519, "beta": 100.81}, "sites": [["Ag", "4i", 0.1132, 0, 0.4138], ["Co", "4i", 0.3698, 0, 0.0842], ["F", "4i", 0.1662, 0, 0.9768], ["F", "4i", 0.3363, 0, 0.3726], ["F", "4i", 0.4386, 0, 0.8076]], "relaxed_in": "r²SCAN+U (U = 2.3 eV on Co)", "starting_structure": "a calculated one from the Alexandria database"}, "values": {"refractive_index_at_long_wavelengths": 1.67, "electronic_permittivity": 2.78, "refractive_index_at_589_nm": 1.7, "refractive_index_at_589_nm_by_polarisation": {"at 31° from c": 1.66, "along b": 1.67, "at 20° from a": 1.75}, "birefringence_at_long_wavelengths": 0.077, "birefringence_at_589_nm": 0.092, "abbe_number": 30, "onset_of_direct_absorption_at_1_per_μm_eV": 3.63, "onset_above_band_gap_eV": 0.86, "onset_of_direct_absorption_at_10_per_μm_eV": 4.96, "direct_absorption_at_589_nm_per_μm": 0, "efficiency_of_an_ideal_solar_cell_0.5_μm_thick_by_direct_absorption_percent": 1.3}, "ground_state": {"method": "r²SCAN+U", "program": "dft", "energy_above_hull_meV_per_atom": 32, "magnetic_order": "antiferromagnetic"}, "notes_on_the_results": {"notes": ["Every transition is moved up by 1.19 eV, which makes the least direct gap 2.76 eV, as in HSE06. That is also its band gap.", "The transition across r²SCAN+U's least direct gap is forbidden or nearly so: its Kane energy 2|p|²/m is under 0.01 eV. No transition at that point up to 3.0 eV higher has a mean Kane energy of 1 eV.", "Direct absorption that is under 1 per μm, but can still matter in a thick piece, begins at the least direct gap of 2.76 eV.", "Some polarisation reaches 1 per μm at 3.55 eV, and at 3.87 eV all of them do, a spread of 0.33 eV. The first polarisation lies at 16° from b and the last at 37° from c, 84° apart.", "Up to 10 eV, the mean ε₂, smoothed by 0.1 eV, has peaks of 0.88 at 5.6 eV and 1.5 at 7.9 eV.", "Sunlight (AM1.5G) offers 3.4 mA/cm² above the band gap of 2.76 eV, of which a film 500 nm thick on a mirror, with no reflection at its front, absorbs 0.6. With only the radiative loss of a perfect absorber with that gap, a film's efficiency would be 1.3%.", "The remaining notes are on the crystal's structure and ground state.", "The crystal lies 32 meV per atom above another structure of this formula, one from our own calculations in space group C2/c."]}, "run_times": {"this_property": ["HSE06 single point with band energies (20 atoms, 32 k-points, bands at 4 k-points, spin-polarised): 3.5 min on 16 vCPUs (Intel Xeon).", "r²SCAN+U single point with independent-particle optics (20 atoms, 180 k-points, 193 bands, k·p interpolation between the k-points, spin-polarised): 89 s on 16 vCPUs (AMD EPYC).", "r²SCAN+U single point with independent-particle optics (20 atoms, 180 k-points, 1 k-point for the optics, 49 empty bands, spin-polarised): 2.2 min on 16 vCPUs (Intel Xeon).", "Together these used 1.9 vCPU-hours."]}}